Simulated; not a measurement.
{"formula": "Y8PdCu2", "space_group": "C2/m", "property": "relaxed structure and formation energy", "method": {"name": "r²SCAN", "program": "dft", "known_error": "On alloys and other crystals with few anions or none in our tests, it missed measured formation enthalpies by 0.05 eV per atom and volumes by 1.5% on average. Its competing phases and elements may have used any of our builds. Put on one zero, their energies agreed within 0.13 meV per atom in nine of ten, but about one magnetic run in fifty ended in another state."}, "notes": ["A learned potential took the relaxation's first steps, and DFT finished it. No distortion of lower symmetry was looked for, except any that an order of spins or orbitals brings, so the crystal may be unstable against one.", "The hull is built from a list of measured and predicted phases of these elements, in the same method. Most of those were relaxed by a learned potential and then loosely by DFT, which in a few left the potential's cell as it was.", "In our tests the cohesive energies of 22 transition metals missed by 0.4 eV per atom on average, and a compound carries its elements' errors in proportion.", "The states at the Fermi level are averaged over about 0.1 eV.", "A label such as Y1 counts that element's sites, in the structure's order.", "The formation energy is relative to hcp Y (ferromagnetic in r²SCAN, unlike the real metal; the moments lower that metal by about 40 meV per Y atom), fcc Pd (ferromagnetic in r²SCAN, unlike the real metal; the moments lower that metal by about 10 meV per Pd atom) and fcc Cu.", "Our list of phases has no other structure of this formula, so none was compared."], "caution": "Some of these results are doubtful; see the notes after them.", "structure": {"cell": {"a": 17.591, "b": 5.119, "c": 6.719, "beta": 107.23}, "sites": [["Y", "4i", 0.0908, 0, 0.4495], ["Y", "4i", 0.1711, 0, 0.9836], ["Y", "4i", 0.3007, 0, 0.6661], ["Y", "4i", 0.4656, 0, 0.2098], ["Pd", "2a", 0, 0, 0], ["Cu", "4i", 0.3179, 0, 0.2733]], "relaxed_in": "r²SCAN", "before_relaxation": {"source": "a calculated one from the Alexandria database", "space_group": "C2/m", "cell": {"a": 17.544, "b": 5.114, "c": 6.751, "beta": 106.57}, "sites": [["Y", "4i", 0.0913, 0, 0.4525], ["Y", "4i", 0.1697, 0, 0.983], ["Y", "4i", 0.2998, 0, 0.6683], ["Y", "4i", 0.4671, 0, 0.2137], ["Pd", "2a", 0, 0, 0], ["Cu", "4i", 0.3169, 0, 0.2736]]}}, "values": {"formation_energy_eV_per_atom": -0.215, "energy_above_hull_meV_per_atom": 48, "cohesive_energy_eV_per_atom": 4.29, "band_gap_eV": 0.0, "states_at_fermi_level_per_eV_per_atom": 0.84, "unenhanced_sommerfeld_coefficient_mJ_per_K2_per_mol_of_atoms": 1.98, "density_g_per_cm3": 5.43, "volume_Å3_per_atom": 26.27, "magnetic_order": "ferromagnetic", "kind_of_order_is_decided_in_this_method": true, "net_moment_μB_per_formula_unit": 0.86, "dimensions_of_bonding": 3, "is_polar": false, "nearest_neighbours_Å": {"Y–Cu": 2.73, "Y–Pd": 2.97}, "neighbours": {"Y1": "1 Pd at 2.97 Å, 2 Cu at 3.29 Å and 10 Y at 3.42 to 3.80 Å", "Y2": "3 Cu (1 at 2.73 and 2 at 3.13 Å), 1 Pd at 3.04 Å and 9 Y at 3.41 to 3.80 Å", "Y3": "3 Cu (1 at 2.74 and 2 at 3.40 Å) and 8 Y at 3.41 to 3.55 Å", "Y4": "1 Cu at 2.76 Å, 2 Pd at 3.07 Å and 8 Y at 3.38 to 3.76 Å", "Pd": "8 Y (2 at 2.97, 2 at 3.04 and 4 at 3.07 Å) [cube]", "Cu": "9 Y (3 at 2.73 to 2.76 and 6 at 3.13 to 3.40 Å)"}, "lowest_mixture_of_other_formulas": [{"formula": "YCu", "space_group": "Pnma", "share_of_atoms": 0.364, "formation_energy_eV_per_atom": -0.242, "structure_is_from": "the Materials Project"}, {"formula": "Y3Pd", "space_group": "Pnma", "share_of_atoms": 0.364, "formation_energy_eV_per_atom": -0.481, "structure_is_from": "the Materials Project"}, {"formula": "Y", "share_of_atoms": 0.273}], "energy_above_that_mixture_meV_per_atom": 48}, "notes_on_the_results": {"notes": ["DFT often gives a metal weak moments that the real one lacks, so this one's may not be real."]}, "run_times": {"relaxation_and_ground_state": ["The learned potential PET-MAD, first guess at the structure, which DFT may not use (11 atoms): 13 s on 4 vCPUs (AMD EPYC).", "r²SCAN single point, 2 runs (11 atoms): 18 s (120 k-points, light settings) and 28 s (36 k-points, spin-polarised) on 4 vCPUs (AMD EPYC).", "r²SCAN single point, 12 runs (11 atoms): from 12 s (120 k-points, spin-polarised, light settings) to 47 s (320 k-points, spin-polarised) on 16 vCPUs (AMD EPYC), summing to 4.5 min.", "r²SCAN relaxation (11 atoms, 144 k-points, spin-polarised, 7 steps): 60 s on 16 vCPUs (AMD EPYC).", "r²SCAN single point with band energies (11 atoms, 320 k-points, bands at 233 k-points, spin-polarised): 85 s on 16 vCPUs (AMD EPYC).", "Together these used 1.9 vCPU-hours."]}}